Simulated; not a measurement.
{"formula": "SrV2O6", "space_group": "C2/c", "property": "Seebeck coefficient against doping and temperature", "of": {"carriers": "holes"}, "method": {"name": "Boltzmann equation at a constant relaxation time, on r²SCAN's bands with spin–orbit coupling", "program": "The DFT code and BoltzTraP2 26.3.1", "known_error": "In our only tests with gaps over 1 eV in r²SCAN, on three oxides and TiCoSb, whose gaps reach 2.2 eV, it fell short of all 14 measured coefficients, typically by a third."}, "notes": ["BoltzTraP2 interpolated the bands from 111 k-points that symmetry leaves distinct, and misses further points near the edges by about 3 meV.", "Each mass is that of one parabolic band with as many holes and the same conductivity or Seebeck coefficient.", "The values without an axis are for grains of all orientations side by side. In so low a symmetry the axes are the conductivity's principal ones, which are found anew at each doping and temperature.", "While one sign of carrier conducts, the coefficient depends on how the relaxation time changes with energy, and not on its length. The second set of values has scattering in proportion to the density of states, which in doped crystals missed measurements by more, nearly always falling short, and sometimes had the wrong sign.", "Doping only moves the Fermi level in the static crystal's bands, which is crude at 10²¹ per cm³. Phonon drag and polarons are left out, and whether the crystal can be so doped or so heated isn't calculated.", "The remaining notes are on the crystal's structure and ground state.", "In our tests on thirteen oxides of pentavalent V, the gap in r²SCAN was from 13% narrower than the measured one to 30% wider, and more often wider."], "caution": "Some of these results are doubtful; see the notes after them.", "structure": {"cell": {"a": 10.845, "b": 10.483, "c": 5.916, "beta": 109.01}, "sites": [["Sr", "4e", 0, 0.1231, 0.25], ["V", "8f", 0.2013, 0.4263, 0.2308], ["O", "8f", 0.1366, 0.0597, 0.6651], ["O", "8f", 0.1408, 0.4942, 0.45], ["O", "8f", 0.1598, 0.2757, 0.2019]], "relaxed_in": "r²SCAN", "starting_structure": "a calculated one from the Alexandria database"}, "values": {"net_doping_per_cm3": [1e+18, 1e+19, 1e+20, 1e+21], "seebeck_coefficient_microvolt_per_K": {"300 K": [798, 600, 402, 210], "600 K": [866, 668, 470, 272], "900 K": [913, 714, 516, 319]}, "seebeck_coefficient_with_scattering_by_density_of_states_microvolt_per_K": {"300 K": [724, 526, 329, 147], "600 K": [844, 646, 448, 257], "900 K": [928, 730, 532, 339]}, "seebeck_coefficient_by_axis_microvolt_per_K": {"best conducting": {"300 K": [799, 601, 403, 211], "600 K": [880, 682, 484, 288], "900 K": [952, 754, 556, 361]}, "second": {"300 K": [790, 591, 394, 200], "600 K": [844, 646, 448, 249], "900 K": [870, 671, 473, 274]}, "third": {"300 K": [807, 609, 411, 220], "600 K": [871, 672, 474, 275], "900 K": [884, 686, 488, 287]}}, "conductivity_over_relaxation_time_1e18_per_ohm_m_s": {"300 K": [0.0021, 0.021, 0.2, 1.8], "600 K": [0.0012, 0.012, 0.12, 1.2], "900 K": [0.00098, 0.0098, 0.097, 0.95]}, "conductivity_over_relaxation_time_by_axis_1e18_per_ohm_m_s": {"best conducting": {"300 K": [0.0025, 0.025, 0.25, 2.2], "600 K": [0.0015, 0.015, 0.15, 1.5], "900 K": [0.0014, 0.014, 0.14, 1.4]}, "second": {"300 K": [0.0021, 0.021, 0.21, 1.9], "600 K": [0.0011, 0.011, 0.11, 1.1], "900 K": [0.00078, 0.0078, 0.077, 0.74]}, "third": {"300 K": [0.0016, 0.016, 0.16, 1.4], "600 K": [0.001, 0.01, 0.1, 0.97], "900 K": [0.00076, 0.0076, 0.076, 0.73]}}, "fermi_level_below_the_valence_band_top_eV": {"300 K": [-0.18, -0.12, -0.07, 0.0], "600 K": [-0.43, -0.31, -0.19, -0.07], "900 K": [-0.68, -0.51, -0.33, -0.14]}, "conductivity_mass_in_electron_masses": {"300 K": [14, 14, 14, 15], "600 K": [23, 23, 23, 24], "900 K": [29, 29, 29, 30]}, "seebeck_mass_in_electron_masses": {"300 K": [11, 11, 11, 10], "600 K": [9.0, 9.0, 9.0, 8.8], "900 K": [8.6, 8.6, 8.6, 8.5]}, "highest_power_factor_over_relaxation_time_1e10_W_per_m_K2_s": {"300 K": 8.1, "600 K": 8.7, "900 K": 9.7}, "doping_at_that_power_factor_per_cm3": {"300 K": 1e+21, "600 K": 1e+21, "900 K": 1e+21}, "seebeck_coefficient_at_that_power_factor_microvolt_per_K": {"300 K": 210, "600 K": 272, "900 K": 319}, "gap_of_these_bands_eV": 3.61}, "ground_state": {"method": "r²SCAN", "program": "dft", "energy_above_hull_meV_per_atom": 22, "magnetic_order": "none"}, "notes_on_the_results": {"notes": ["The holes are so heavy that they may hop rather than move in bands, which the calculation assumes.", "The bands have a gap of 3.61 eV, against a gap of 3.62 eV without spin–orbit coupling.", "Within 0.3 eV of their top, the valence bands have maxima at a point near k = (0, 0, 0.25) (2 valleys), at Γ (one valley, 0.07 eV lower), at the zone-boundary point k = (0, 0, 0.5) (one valley, 0.13 eV lower), at Γ (one valley, 0.15 eV lower) and further off at other points. Here k is in the reciprocal axes of the conventional cell. Valleys with a barrier of under 15 meV between them count as one.", "The highest power factor is sought among the dopings of 10¹⁷ to 10²¹ per cm³ that give the coefficient the carriers' own sign, and leave the Fermi level within 0.5 eV of the gap. At 300, 600 and 900 K it is still rising at one of those limits.", "The remaining notes are on the crystal's structure and ground state.", "The crystal lies 22 meV per atom above another structure of this formula, a measured one (COD 1540209) in space group Pnma."]}, "run_times": {"this_property": ["r²SCAN+SOC single point with band energies, 2 runs (18 atoms, 36 k-points): 44 s (bands at 108 k-points) and 45 s (bands at 39 k-points) on 16 vCPUs.", "BoltzTraP2, band interpolation and Boltzmann transport (18 atoms, 22 bands, 111 irreducible k-points): 8 s on 4 vCPUs (AMD EPYC).", "BoltzTraP2, band interpolation and search for valleys (18 atoms, 22 bands, 111 irreducible k-points): 3 s on 4 vCPUs (AMD EPYC).", "Together these used 24 vCPU-minutes."]}}